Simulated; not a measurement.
{"property": "migration barrier, by several methods", "host": "In2O3", "host_structure": "bixbyite", "defect": "interstitial S", "charge": 2, "unpaired_electrons": 0, "definition": "The highest point of the lowest path that was found on which the guest can travel without end in at least one direction, counted from the defect's lowest form (a form is a relaxed local minimum), at a fixed charge and spin. As for diffusion in equilibrium, the path needn't pass through that form, though a guest that starts there has to get out of it first. The guest may take a host atom's site while that atom stays beside it (within 3.3 Å for the lowest form, unless the path has a lower one, and about 4.7 Å on the way, or 0.3 Å more in the larger cell). It leaves out the energy to form the defect, and any trapping at others. That path is r²SCAN's, for travel in all three dimensions. A rough first look in r²SCAN tried the charges +2, 0 and −2. This one was taken as the lowest of those over part of the gap. It needn't be the stable one at a given Fermi level.", "in_every_method": "The structures are r²SCAN's, in fixed supercells on the host's r²SCAN lattice, and the other methods' values are at those. A method shares the doubts of those that it builds on. There is no zero-point, thermal or spin–orbit term, and the two functionals have no added dispersion term. The values are for supercells with no spin polarisation, and a state with opposite moments on two parts of the defect can be lower. A charged cell has a uniform background, and no correction, which would nearly cancel in a barrier.", "check_against_measurements": "The only measured barriers of interstitials in oxides were of H, Li and He in TiO₂, SnO₂ and In₂O₃. The methods agreed far better with each other than with those. The search can miss a lower form or path, which no later method would mend, and a measured barrier can include trapping or be along a harder direction.", "methods": [{"method": "r²SCAN", "program": "dft", "how": "Plane-wave PAW DFT, on the host's r²SCAN lattice, with the supercell fixed and all atoms free. Forms were relaxed from many starts and joined by climbing-image elastic bands, in r²SCAN at 420 eV, in 80 sites with one mean-value k-point. The search then went on from its low forms and hops in 320 sites with one mean-value k-point. In all it took 207 relaxations and 170 bands in r²SCAN. r²SCAN's barrier is from single points on the deciding structures, at 520 eV with 2×2×2 k-points. Those runs were made earlier, and aren't among the times below.", "known_error": "It missed 5 measured barriers in oxides by 0.42 eV on average (at worst 1.16 too low).", "barrier_eV": 1.46}, {"method": "HSE06", "program": "dft", "how": "r²SCAN's value, plus the change from r²SCAN to HSE06 in self-consistent single points, in 80 sites at 520 eV with one mean-value k-point.", "known_error": "It missed 5 measured barriers in oxides by 0.44 eV on average (at worst 1.17 too low).", "barrier_eV": 1.53}, {"method": "RPA+ on r²SCAN's orbitals", "program": "dft", "how": "r²SCAN's value, plus the change from r²SCAN to exact exchange with random-phase correlation and a local short-range correction, evaluated once on r²SCAN's orbitals. That is for the whole cell of 80 sites at 500 eV, without the cores' correlation, at the one k-point (½, ½, 0).", "known_error": "It missed 5 measured barriers in oxides by 0.47 eV on average (at worst 1.16 too low). Another k-point moved its change by up to 0.24 eV in a test with a small gap, and by 0.03 or less in four others.", "barrier_eV": 1.44, "each_run_with_its_scf": ["22.6 minutes on 32 vCPUs, with 22 GiB", "22.7 minutes on 32 vCPUs, with 22 GiB"]}, {"method": "RPA+ on HSE06's orbitals", "program": "dft", "how": "HSE06's value, plus the change from HSE06 to exact exchange with random-phase correlation and a local short-range correction, evaluated once on HSE06's orbitals. That is for the whole cell of 80 sites at 500 eV, without the cores' correlation, at the one k-point (½, ½, 0).", "known_error": "It missed 5 measured barriers in oxides by 0.47 eV on average (at worst 1.16 too low). Other k-points moved its change by up to 0.05 eV in five hops in Si and Ge.", "barrier_eV": 1.47, "each_run_with_its_scf": ["22.7 minutes on 32 vCPUs, with 27 GiB", "24.7 minutes on 32 vCPUs, with 27 GiB"]}, {"method": "CCSD(T) embedded in RPA+", "program": "dft", "how": "The value in RPA+ on HSE06's orbitals, plus the change when coupled cluster with singles, doubles and perturbative triples replaces it for a region around the defect, in the same cell and at the same k-point. It keeps about 8 to 11 virtual natural orbitals for each occupied one, with an MP2 correction for more. The rest of the crystal stays in RPA+.", "known_error": "It missed 5 measured barriers in oxides by 0.46 eV on average (at worst 1.13 too low). A larger region or more virtual orbitals moved it by up to 0.03 eV in five simple closed-shell hops.", "why_null": "It wasn't run, since a region of whole shells, with all the nearest neighbours of the atoms that change, would have over about 48 occupied orbitals, the limit that was set for these machines' memory.", "barrier_eV": null}], "structures": {"about": "r²SCAN's places in the smaller cell, in Å, of the atoms near the change, at the minimum and then at the saddle, where like atoms are paired by nearness. The saddle needn't lie beside the minimum, so the arrows needn't show a single hop, and an atom's periodic image may be nearer to the guest than the place that is shown.", "unit_cell_ang": [[10.157, 0.0, 0.0], [0.0, 10.157, 0.0], [0.0, 0.0, 10.157]], "supercell_ang": [[0.0, 10.157, 0.0], [10.157, 0.0, 0.0], [0.0, 0.0, -10.157]], "atoms": ["S 0.00 0.00 0.00 → -0.67 -0.59 -0.64", "O 1.55 0.27 0.09 → 0.78 0.07 -0.34", "O -0.78 1.35 -0.33 → -1.07 1.85 0.10", "In 0.05 0.60 2.32 → -0.01 0.81 1.65", "O -1.20 -0.83 -2.53 → -0.92 -0.87 -2.28", "O -1.21 2.15 2.73 → -1.18 2.10 2.85", "O 1.37 -0.92 2.79 → 1.24 -0.77 2.53", "In -2.51 2.86 1.16 → -2.51 2.91 1.22", "In 2.81 0.63 -1.57 → 2.64 0.61 -1.52", "O 1.67 2.00 2.34 → 1.65 2.00 2.27", "In -0.17 3.24 -1.55 → -0.25 3.19 -1.39", "O -1.63 -0.79 2.42 → -1.53 -0.67 2.28", "In -2.57 0.63 -1.59 → -2.66 0.85 -1.36", "In 2.70 -1.57 1.14 → 2.64 -1.63 1.15", "In 0.27 -2.08 -1.63 → 0.53 -2.44 -1.68", "O -1.43 4.20 -0.03 → -1.55 4.40 0.03", "O -1.16 -3.13 -0.47 → -1.10 -3.22 -0.61", "O -1.47 1.98 -2.87 → -1.48 1.91 -2.78", "O 3.99 -0.80 -0.44 → 3.82 -0.80 -0.44", "O 3.69 2.00 -0.01 → 3.50 1.94 -0.02", "O 1.61 -0.74 -2.77 → 1.63 -0.87 -2.81", "O -3.69 2.05 -0.45 → -3.90 2.14 -0.33", "O 1.33 2.04 -2.44 → 1.29 2.04 -2.43", "O -3.37 -0.70 -0.04 → -3.54 -0.67 0.02", "O -1.01 -0.31 4.93 → -1.07 -0.39 5.11", "In -0.30 -2.03 3.70 → -0.27 -1.90 3.63", "In -2.60 0.61 3.71 → -2.51 0.64 3.71", "In 2.72 0.65 3.69 → 2.62 0.62 3.65", "In -2.48 -2.27 1.13 → -2.49 -2.24 1.11", "In 0.45 3.27 3.68 → 0.43 3.20 3.68", "O 1.18 1.59 4.95 → 1.20 1.56 4.97", "O 1.57 -2.92 -0.04 → 1.68 -3.10 -0.03"]}, "run_times": ["r²SCAN single point, in the DFT code, 2 runs (81 atoms): 7 to 10 s each on 16 vCPUs (AMD EPYC).", "HSE06 single point, in the DFT code, 2 runs (81 atoms): 32 to 56 s each on 16 vCPUs (AMD EPYC).", "RPA+ single point on r²SCAN's orbitals, in the DFT code, 2 runs (81 atoms): 1,355 to 1,362 s each on 32 vCPUs (AMD EPYC).", "RPA+ single point on HSE06's orbitals, in the DFT code, 2 runs (81 atoms): 1,364 to 1,484 s each on 32 vCPUs (AMD EPYC)."]}